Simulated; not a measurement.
{"formula": "KPd2P2", "space_group": "C2/m", "property": "relaxed structure and formation energy", "method": {"name": "r²SCAN", "program": "dft", "known_error": "On compounds other than oxides and halides in our tests, it missed measured formation enthalpies by 0.06 eV per atom and volumes by 1.6% on average. Its competing phases and elements may have used any of our builds. Put on one zero, their energies agreed within 0.13 meV per atom in nine of ten, but about one magnetic run in fifty ended in another state."}, "notes": ["A learned potential took the relaxation's first steps, and DFT finished it. No distortion of lower symmetry was looked for, except any that an order of spins or orbitals brings, so the crystal may be unstable against one.", "The hull is built from a list of measured and predicted phases of these elements, in the same method. Most of those were relaxed by a learned potential and then loosely by DFT, which in a few left the potential's cell as it was.", "In our tests the cohesive energies of 22 transition metals missed by 0.4 eV per atom on average, and a compound carries its elements' errors in proportion.", "The states at the Fermi level are averaged over about 0.1 eV.", "The formation energy is relative to bcc K, fcc Pd (ferromagnetic in r²SCAN, unlike the real metal; the moments lower that metal by about 10 meV per Pd atom) and black P (measured enthalpies usually start from red P or else from white P, which lies higher).", "Our list of phases has no other structure of this formula, so none was compared."], "structure": {"cell": {"a": 5.428, "b": 7.006, "c": 6.35, "beta": 111.46}, "sites": [["K", "2a", 0, 0, 0], ["Pd", "4h", 0, 0.1948, 0.5], ["P", "4i", 0.3842, 0, 0.6264]], "relaxed_in": "r²SCAN", "before_relaxation": {"source": "a calculated one from the Alexandria database", "space_group": "C2/m", "cell": {"a": 5.495, "b": 7.065, "c": 6.416, "beta": 112.34}, "sites": [["K", "2a", 0, 0, 0], ["Pd", "4h", 0, 0.1951, 0.5], ["P", "4i", 0.3854, 0, 0.6254]]}}, "values": {"formation_energy_eV_per_atom": -0.572, "energy_above_hull_meV_per_atom": 1, "cohesive_energy_eV_per_atom": 3.74, "band_gap_eV": 0.0, "states_at_fermi_level_per_eV_per_atom": 0.27, "unenhanced_sommerfeld_coefficient_mJ_per_K2_per_mol_of_atoms": 0.65, "density_g_per_cm3": 4.64, "volume_Å3_per_atom": 22.47, "magnetic_order": "none", "dimensions_of_bonding": 3, "is_polar": false, "nearest_neighbours_Å": {"Pd–P": 2.37, "K–P": 3.32}, "neighbours": {"K": "6 P (2 at 3.32, 2 at 3.69 and 2 at 3.76 Å) and 4 Pd at 3.46 Å [4 more P at 4.15 Å]", "Pd": "4 P (2 at 2.37 and 2 at 2.45 Å) and 3 Pd (1 at 2.73 and 2 at 2.82 Å) [PdP₄, with angles of 58, 108, 110 and 134°]", "P": "4 Pd (2 at 2.37 and 2 at 2.45 Å), 1 P at 2.37 Å and 3 K (1 at 3.32, 1 at 3.69 and 1 at 3.76 Å)"}, "lowest_mixture_of_other_formulas": [{"formula": "K2PdP2", "space_group": "Cmcm", "share_of_atoms": 0.5, "formation_energy_eV_per_atom": -0.64, "structure_is_from": "the Materials Project"}, {"formula": "Pd3P", "space_group": "Pnma", "share_of_atoms": 0.32, "formation_energy_eV_per_atom": -0.509, "structure_is_from": "the Materials Project"}, {"formula": "PdP2", "space_group": "C2/c", "share_of_atoms": 0.18, "formation_energy_eV_per_atom": -0.497, "structure_is_from": "the Materials Project"}], "energy_above_that_mixture_meV_per_atom": 1}, "notes_on_the_results": {"notes": ["Through its 4 P, Pd shares edges with 4 Pd, and corners with 4 Pd (Pd–P–Pd 134°). That count leaves out K.", "The relaxed crystal is itself among the listed phases, one from Alexandria.", "No lower state came from starting with parallel spins."]}, "run_times": {"relaxation_and_ground_state": ["The learned potential PET-MAD, first guess at the structure, which DFT may not use (5 atoms): 11 s on 4 vCPUs (AMD EPYC).", "r²SCAN single point, 5 runs (5 atoms): from 5 s (288 k-points, light settings) to 12 s (800 k-points) on 4 vCPUs (AMD EPYC), summing to 36 s.", "r²SCAN relaxation, 2 runs (5 atoms, 7 steps): 10 s (800 k-points) and 14 s (360 k-points) on 16 vCPUs.", "r²SCAN single point with band energies (5 atoms, 384 k-points, bands at 526 k-points): 10 s on 16 vCPUs (Intel Xeon).", "Together these used 12 vCPU-minutes."]}}